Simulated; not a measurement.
{"formula": "Rh4SnAs3", "space_group": "Pm", "property": "Mössbauer parameters", "of": {"nucleus": "119Sn"}, "method": {"name": "r²SCAN", "program": "dft", "known_error": "In our tests its isomer shifts missed 27 measured ones by 0.12 mm/s on average, and its splittings were typically a quarter off, and too large for tin(II)."}, "notes": ["The parameters are for atoms at rest. Velocities are for the γ ray of 23.87 keV. The splitting has the sign of eQVzz, for the excited level's tabulated quadrupole moment Q of −132 mb (Stone, IAEA, INDC(NDS)-0833, 2021).", "The isomer shift is against CaSnO₃ or SnO₂, from the density at the nucleus by a straight line that is fitted to the measured shifts of 27 sites. How well it ranks similar crystals hasn't been tested.", "Spin–orbit coupling is left out, which can move the gradients at and beside Sn. In our tests it moved some heavy elements' by next to nothing, and Bi's in Bi₂Se₃ by over half."], "values": {"sites": {"Sn": {"isomer_shift_mm_per_s": 1.73, "quadrupole_splitting_mm_per_s": 1.05, "Vzz_1e21_V_per_m2": -11.5, "asymmetry": 0.79, "Vzz_axis": "towards a neighbouring Rh"}}}, "structure": {"cell": {"a": 5.711, "b": 3.66, "c": 6.226, "beta": 90.17}, "sites": [["Rh", "1a", 0, 0, 0], ["Rh", "1a", 0.4894, 0, 0.9103], ["Rh", "1b", 0.0038, 0.5, 0.3709], ["Rh", "1b", 0.48, 0.5, 0.4985], ["Sn", "1a", 0.8023, 0, 0.6063], ["As", "1a", 0.3007, 0, 0.2813], ["As", "1b", 0.1897, 0.5, 0.7811], ["As", "1b", 0.6961, 0.5, 0.1081]], "relaxed_in": "r²SCAN", "starting_structure": "a calculated one from the Open Quantum Materials Database"}, "ground_state": {"method": "r²SCAN", "program": "dft", "energy_above_hull_meV_per_atom": 32, "magnetic_order": "none"}, "notes_on_the_results": {"notes": ["By Löwdin's projections, Sn's valence shell holds 1.39 s and 2.57 p electrons, of which the p orbital along the axis of Vzz holds 0.93 electrons, and the two across it 0.82 each on average. These counts move charge from anions to cations, so they compare only between sites with like neighbours, and to about 0.03 electron. In our tests an imbalance of under 0.2 electron followed the gradient poorly. In a few test crystals an s electron was worth about +3.6 mm/s of shift, and a p electron −0.4."]}, "run_times": {"this_property": ["r²SCAN single point with electric field gradients, 2 runs (8 atoms): 35 s (1,400 k-points) and 82 s (2,912 k-points) on 16 vCPUs (AMD EPYC).", "r²SCAN single point (8 atoms, 700 k-points): 26 s on 16 vCPUs (AMD EPYC).", "Together these used 38 vCPU-minutes."]}}